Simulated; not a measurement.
{"formula": "ScRh2Si2", "space_group": "I4/mmm", "property": "relaxed structure and formation energy", "method": {"name": "r²SCAN", "program": "dft", "known_error": "On alloys and other crystals with few anions or none in our tests, it missed measured formation enthalpies by 0.05 eV per atom and volumes by 1.5% on average. Its competing phases and elements may have used one too. Put on one zero, their energies agreed within 0.13 meV per atom in nine of ten, but about one magnetic run in fifty ended in another state."}, "notes": ["A learned potential took the relaxation's first steps, and DFT finished it. No distortion of lower symmetry was looked for, except any that an order of spins or orbitals brings, so the crystal may be unstable against one.", "The hull is built from a list of measured and predicted phases of these elements, in the same method. Most of those were relaxed by a learned potential and then loosely by DFT, which in a few left the potential's cell as it was.", "In our tests the cohesive energies of 22 transition metals missed by 0.4 eV per atom on average, and a compound carries its elements' errors in proportion.", "The states at the Fermi level are averaged over about 0.1 eV.", "The formation energy is relative to hcp Sc (ferromagnetic in r²SCAN, unlike the real metal; the moments lower that metal by about 40 meV per Sc atom), fcc Rh and diamond Si.", "Our list of phases has no other structure of this formula, so none was compared."], "values": {"formation_energy_eV_per_atom": -1.088, "energy_above_hull_meV_per_atom": 0, "cohesive_energy_eV_per_atom": 5.94, "band_gap_eV": 0.0, "states_at_fermi_level_per_eV_per_atom": 0.41, "unenhanced_sommerfeld_coefficient_mJ_per_K2_per_mol_of_atoms": 0.97, "density_g_per_cm3": 6.62, "volume_Å3_per_atom": 15.39, "magnetic_order": "none", "dimensions_of_bonding": 3, "is_polar": false, "nearest_neighbours_Å": {"Si–Si": 2.34, "Rh–Si": 2.36, "Sc–Si": 3.04}, "neighbours": {"Sc": "8 Si at 3.04 Å and 8 Rh at 3.15 Å", "Rh": "4 Si at 2.36 Å, 4 Rh at 2.81 Å and 4 Sc at 3.15 Å [distorted cuboctahedron]", "Si": "1 Si at 2.34 Å, 4 Rh at 2.36 Å and 4 Sc at 3.04 Å"}, "shortest_distances_of_other_pairs_Å": {"Sc–Sc": 3.97}, "lowest_mixture_of_other_formulas": [{"formula": "Sc4Rh7Si6", "space_group": "Im-3m", "share_of_atoms": 0.68, "formation_energy_eV_per_atom": -1.115, "structure_is_by_analogy": true}, {"formula": "RhSi", "space_group": "Pnma", "share_of_atoms": 0.16, "formation_energy_eV_per_atom": -0.846, "structure_is_from": "the Materials Project"}, {"formula": "ScRhSi2", "space_group": "Pnma", "share_of_atoms": 0.16, "formation_energy_eV_per_atom": -0.95, "structure_is_from": "the Materials Project"}], "energy_above_that_mixture_meV_per_atom": -43}, "structure": {"cell": {"a": 3.968, "c": 9.773}, "sites": [["Sc", "2a", 0, 0, 0], ["Rh", "4d", 0, 0.5, 0.25], ["Si", "4e", 0, 0, 0.3803]], "relaxed_in": "r²SCAN", "before_relaxation": {"source": "a calculated one, made by putting other elements into a structure from the Materials Project or the Crystallography Open Database and relaxing it with the learned potential PET-OMat", "space_group": "I4/mmm", "cell": {"a": 3.999, "c": 9.799}, "sites": [["Sc", "2a", 0, 0, 0], ["Rh", "4d", 0, 0.5, 0.25], ["Si", "4e", 0, 0, 0.3803]]}}, "notes_on_the_results": {"notes": ["The relaxed crystal is itself among the listed phases, one built by analogy with a form of LuRh₂Si₂.", "No lower state came from starting with parallel or opposed spins."]}, "run_times": {"relaxation_and_ground_state": ["The learned potential PET-MAD, first guess at the structure, which DFT may not use (5 atoms): 9 s on 4 vCPUs (Intel Xeon).", "r²SCAN single point, 9 runs: from 5 s (5 atoms, 400 k-points, light settings) to 15 s (10 atoms, 200 k-points, spin-polarised, light settings) on 4 vCPUs (AMD EPYC), summing to 75 s.", "r²SCAN single point (10 atoms, 288 k-points, spin-polarised, light settings): 8 s on 16 vCPUs (AMD EPYC).", "r²SCAN relaxation, 2 runs (5 atoms): 10 s (1,125 k-points, 4 steps) and 12 s (512 k-points, 5 steps) on 4 vCPUs (AMD EPYC).", "r²SCAN single point with band energies (5 atoms, 576 k-points, bands at 284 k-points): 15 s on 4 vCPUs (AMD EPYC).", "Together these used 10 vCPU-minutes."]}}